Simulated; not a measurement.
{"formula": "CoNb3S6", "space_group": "P6_322", "property": "relaxed structure and formation energy", "method": {"name": "r²SCAN", "program": "dft", "known_error": "On magnetic metals in our tests, it missed measured formation enthalpies by 0.08 eV per atom and volumes by 2% on average. Its competing phases and elements may have used any of our builds. Put on one zero, their energies agreed within 0.13 meV per atom in nine of ten, but about one magnetic run in fifty ended in another state."}, "notes": ["A learned potential took the relaxation's first steps, and DFT finished it. No distortion of lower symmetry was looked for, except any that an order of spins or orbitals brings, so the crystal may be unstable against one.", "The hull is built from a list of measured and predicted phases of these elements, in the same method. Most of those were relaxed by a learned potential and then loosely by DFT, which in a few left the potential's cell as it was.", "In our tests the cohesive energies of 22 transition metals missed by 0.4 eV per atom on average, and a compound carries its elements' errors in proportion.", "The states at the Fermi level are averaged over about 0.1 eV.", "A label such as Nb1 counts that element's sites, in the structure's order.", "Our list of phases has no other structure of this formula, so none was compared.", "Without a U, r²SCAN can turn an insulating sulfide or selenide with moments into a metal, as r²SCAN did GaV₄S₈ in our tests, though most such metals had no gap in HSE06 either.", "r²SCAN can give a metal moments that are too large, or that the real one lacks, and can choose the wrong order."], "caution": "Some of these results are doubtful; see the notes after them.", "structure": {"cell": {"a": 5.802, "c": 11.982}, "sites": [["Co", "2c", "1/3", "2/3", 0.25], ["Nb", "2a", 0, 0, 0], ["Nb", "4f", "1/3", "2/3", 0.5019], ["S", "12i", 0.0015, 0.3336, 0.3701]], "relaxed_in": "r²SCAN", "before_relaxation": {"source": "a calculated one from the Materials Project", "space_group": "P6_322", "cell": {"a": 5.83, "c": 11.978}, "sites": [["Co", "2c", "1/3", "2/3", 0.25], ["Nb", "2a", 0, 0, 0], ["Nb", "4f", "1/3", "2/3", 0.5018], ["S", "12i", 0.0012, 0.3334, 0.3697]]}}, "values": {"formation_energy_eV_per_atom": -1.203, "energy_above_hull_meV_per_atom": 0, "cohesive_energy_eV_per_atom": 5.38, "band_gap_eV": 0.0, "states_at_fermi_level_per_eV_per_atom": 0.37, "unenhanced_sommerfeld_coefficient_mJ_per_K2_per_mol_of_atoms": 0.87, "density_g_per_cm3": 5.04, "volume_Å3_per_atom": 17.46, "magnetic_order": "antiferromagnetic", "kind_of_order_is_decided_in_this_method": true, "net_moment_μB_per_formula_unit": 0.0, "dimensions_of_bonding": 3, "is_polar": false, "nearest_neighbours_Å": {"Co–S": 2.41, "Nb–S": 2.47}, "neighbours": {"Co": "6 S at 2.41 Å and 2 Nb at 3.02 Å [CoS₆ octahedron]", "Nb1": "6 S at 2.48 Å and 6 Nb at 3.35 Å [NbS₆ trigonal prism]", "Nb2": "6 S (3 at 2.47 and 3 at 2.49 Å), 1 Co at 3.02 Å and 6 Nb at 3.35 Å [NbS₆ trigonal prism]", "S": "1 Co at 2.41 Å and 3 Nb (1 at 2.47, 1 at 2.48 and 1 at 2.49 Å)"}, "lowest_mixture_of_other_formulas": [{"formula": "CoNb4S8", "space_group": "P6_3/mmc", "share_of_atoms": 0.65, "formation_energy_eV_per_atom": -1.21, "structure_is_from": "the Materials Project"}, {"formula": "CoNb2S4", "space_group": "Pnnm", "share_of_atoms": 0.35, "formation_energy_eV_per_atom": -1.151, "structure_is_by_analogy": true}], "energy_above_that_mixture_meV_per_atom": -14}, "measured": ["The measured magnetic order is antiferromagnetic, with k = (1/2, 1/2, 0), by neutron diffraction, on a single crystal, at low temperature (Popčević et al., arXiv:2003.08127, 2020).", "The measured Néel temperature is 27.5 K, from the magnetic susceptibility, on a single crystal (Ghimire et al., Nature Communications, 2018).", "A real order can be non-collinear, or repeat over a longer distance than any of the few arrangements that are calculated.", "Measured: band gap 0 eV (metallic, no gap).", "Measured: density 5.14 g/cm³ (X-ray)."], "notes_on_the_results": {"notes": ["Through its 6 S, Co shares faces with 2 Nb, and corners with 12 Nb. Through its 6 S, Nb1 shares edges with 6 Nb, and corners with 6 Co. Through its 6 S, Nb2 shares a face with 1 Co, edges with 6 Nb, and corners with 3 Co.", "The formation energy is relative to ferromagnetic fcc Co (lower in r²SCAN than its usual form), bcc Nb and orthorhombic S₈.", "The relaxed crystal is itself among the listed phases, one from the Materials Project, and the Materials Project or the COD lists a sample in its space group.", "In its magnetic order, a distortion shifts atoms by up to 0.01 Å, which is averaged out in the structure that is given."]}, "run_times": {"relaxation_and_ground_state": ["r²SCAN single point, 3 runs (20 atoms): from 14 s (32 k-points, spin-polarised) to 19 s (75 k-points, spin-polarised, light settings) on 4 vCPUs (AMD EPYC), summing to 52 s.", "r²SCAN single point, 13 runs (spin-polarised): from 15 s (20 atoms, 196 k-points, light settings) to 1.7 min (40 atoms, 250 k-points) on 16 vCPUs (AMD EPYC), summing to 8.9 min.", "r²SCAN relaxation, 4 runs (spin-polarised): from 37 s (20 atoms, 196 k-points, 6 steps) to 60 s (20 atoms, 120 k-points, 6 steps) on 16 vCPUs, summing to 3.4 min.", "r²SCAN single point with band energies (40 atoms, 250 k-points, bands at 87 k-points, spin-polarised): 4.5 min on 16 vCPUs (AMD EPYC).", "Together these used 4.5 vCPU-hours."]}}